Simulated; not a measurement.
{"formula": "Rb2BaCr2O8", "space_group": "R-3m", "property": "infrared spectrum", "method": {"name": "r²SCAN, from the harmonic vibrations at Γ and the Born charges", "program": "dft", "known_error": "In our tests of r²SCAN on 200 measured infrared and Raman lines of 41 crystals, half of the frequencies were within 1.6% and nine in ten within 7%, soft ones worst, but no intensity was compared with a measurement."}, "notes": ["By symmetry, the optical modes are 5A1g + 6Eg, seen in Raman spectra alone; 5A2u + 6Eu, seen in infrared spectra alone; and A1u + A2g, seen in neither.", "Only a few kinds of bond are examined in naming a mode's motion, so it may also stretch others.", "The lines are at their harmonic, transverse frequencies, and a negative one is imaginary. Stability away from Γ wasn't calculated. Intensities are areas, averaged over directions and for a mole of the formula as it's written. A relative one has the largest as 100, and is null where symmetry forbids the line. Brackets give the direction of the field that is absorbed. Only the main shares of the kinetic energy are given.", "The remaining notes are on the crystal's structure and ground state.", "In a chromate or an alkali metal's vanadate, the gap in r²SCAN can be too wide, as four were by 15 to 23% in our tests."], "caution": "Some of these results are doubtful; see the notes after them.", "structure": {"cell": {"a": 5.788, "c": 22.318}, "sites": [["Rb", "6c", 0, 0, 0.2007], ["Ba", "3a", 0, 0, 0], ["Cr", "6c", 0, 0, 0.4027], ["O", "6c", 0, 0, 0.3295], ["O", "18h", 0.1548, 0.8452, 0.5731]], "relaxed_in": "r²SCAN", "starting_structure": "a calculated one from the Materials Cloud three-dimensional crystals database, as copied in the data set Massive Atomic Diversity"}, "values": {"infrared_active_lines": 11, "strongest_line_cm-1": 909, "its_intensity_km_per_mol": 3333, "total_intensity_km_per_mol": 5315, "highest_polar_longitudinal_frequency_cm-1": 984, "lines": [{"frequency_cm-1": -20, "symmetry": "Eu (⊥ c)", "relative_intensity": 4, "raman_active": false, "kinetic_energy": "Ba 48%, O 43%"}, {"frequency_cm-1": 87, "symmetry": "Eg", "relative_intensity": null, "raman_active": true, "kinetic_energy": "Rb 65%, O 20%, Cr 16%"}, {"frequency_cm-1": 95, "symmetry": "Eu (⊥ c)", "relative_intensity": 4, "raman_active": false, "kinetic_energy": "Rb 63%, O 21%"}, {"frequency_cm-1": 95, "symmetry": "A1g", "relative_intensity": null, "raman_active": true, "kinetic_energy": "Rb 97%"}, {"frequency_cm-1": 105, "symmetry": "Eg", "relative_intensity": null, "raman_active": true, "kinetic_energy": "O 47%, Rb 31%, Cr 22%"}, {"frequency_cm-1": 116, "symmetry": "A2u (∥ c)", "relative_intensity": 2, "raman_active": false, "kinetic_energy": "Rb 67%, Ba 20%"}, {"frequency_cm-1": 125, "symmetry": "A2g", "relative_intensity": null, "raman_active": false, "kinetic_energy": "O 100%", "motion": "turns CrO₄ groups"}, {"frequency_cm-1": 129, "symmetry": "A1u", "relative_intensity": null, "raman_active": false, "kinetic_energy": "O 100%", "motion": "turns CrO₄ groups"}, {"frequency_cm-1": 141, "symmetry": "A1g", "relative_intensity": null, "raman_active": true, "kinetic_energy": "Cr 50%, O 47%", "motion": "shifts CrO₄ groups"}, {"frequency_cm-1": 145, "symmetry": "A2u (∥ c)", "relative_intensity": 4, "raman_active": false, "kinetic_energy": "Ba 55%, Cr 23%, O 21%"}, {"frequency_cm-1": 147, "symmetry": "Eg", "relative_intensity": null, "raman_active": true, "kinetic_energy": "O 89%", "motion": "turns CrO₄ groups"}, {"frequency_cm-1": 152, "symmetry": "Eu (⊥ c)", "relative_intensity": 10, "raman_active": false, "kinetic_energy": "O 70%, Ba 19%", "motion": "turns CrO₄ groups"}, {"frequency_cm-1": 364, "symmetry": "Eg", "relative_intensity": null, "raman_active": true, "kinetic_energy": "O 100%", "motion": "bends CrO₄ groups"}, {"frequency_cm-1": 368, "symmetry": "Eu (⊥ c)", "relative_intensity": 0, "raman_active": false, "kinetic_energy": "O 100%", "motion": "bends CrO₄ groups"}, {"frequency_cm-1": 397, "symmetry": "Eu (⊥ c)", "relative_intensity": 1, "raman_active": false, "kinetic_energy": "O 77%, Cr 23%", "motion": "bends CrO₄ groups"}, {"frequency_cm-1": 413, "symmetry": "A2u (∥ c)", "relative_intensity": 3, "raman_active": false, "kinetic_energy": "O 80%, Cr 20%", "motion": "bends CrO₄ groups"}, {"frequency_cm-1": 413, "symmetry": "Eg", "relative_intensity": null, "raman_active": true, "kinetic_energy": "O 80%, Cr 20%", "motion": "bends CrO₄ groups"}, {"frequency_cm-1": 430, "symmetry": "A1g", "relative_intensity": null, "raman_active": true, "kinetic_energy": "O 86%", "motion": "bends CrO₄ groups"}, {"frequency_cm-1": 908, "symmetry": "A2u (∥ c)", "relative_intensity": 4, "raman_active": false, "kinetic_energy": "O 96%", "motion": "stretches Cr–O"}, {"frequency_cm-1": 908, "symmetry": "Eg", "relative_intensity": null, "raman_active": true, "kinetic_energy": "O 65%, Cr 35%", "motion": "stretches Cr–O antisymmetrically"}, {"frequency_cm-1": 909, "symmetry": "Eu (⊥ c)", "relative_intensity": 100, "raman_active": false, "kinetic_energy": "O 65%, Cr 35%", "motion": "stretches Cr–O antisymmetrically"}, {"frequency_cm-1": 912, "symmetry": "A1g", "relative_intensity": null, "raman_active": true, "kinetic_energy": "O 100%", "motion": "stretches Cr–O symmetrically"}, {"frequency_cm-1": 940, "symmetry": "A2u (∥ c)", "relative_intensity": 28, "raman_active": false, "kinetic_energy": "O 72%, Cr 28%", "motion": "stretches Cr–O antisymmetrically"}, {"frequency_cm-1": 947, "symmetry": "A1g", "relative_intensity": null, "raman_active": true, "kinetic_energy": "O 66%, Cr 34%", "motion": "stretches Cr–O antisymmetrically"}]}, "ground_state": {"method": "r²SCAN", "program": "dft", "energy_above_hull_meV_per_atom": 0, "magnetic_order": "none"}, "notes_on_the_results": {"notes": ["The Born charges, as means over directions and each element's atoms, are 1.40 for Rb, 2.74 for Ba, 2.86 for Cr and −1.41 for O. A line's dipole needn't follow from the mean Born charges, since their principal values run from 2.10 to 3.05 for Ba and from −2.81 to −0.69 for O.", "The lowest vibration at Γ, at 20i cm⁻¹, is too near zero to tell whether the crystal would distort."]}, "run_times": {"this_property": ["r²SCAN DFPT Γ-point phonons, permittivity and Born charges with their ground state (13 atoms, 49 k-points, further k-points of its own for the field's response): 21 s on 16 vCPUs (AMD EPYC)."]}}